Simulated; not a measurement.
{"material": "amorphous B₀.₈Si₀.₂O₁.₆ on 4H-SiC", "family": "amorphous insulators on GaN and silicon carbide", "design": {"channel": "4H-SiC", "host": "B", "guest": "Si", "share": 0.2, "nitrogen": 0}, "what": "one cell of amorphous B₀.₈Si₀.₂O₁.₆", "formula": "B40O80Si10", "method": "Quenched from the melt with the learned potential PET-MAD, which also gave the vibrations, and relaxed with its cell in r²SCAN (our DFT code). The gap with vibrations is from one snapshot, so its difference from the gap at rest is noisy. A gap is at Γ. It passes over one filled level for every 20 anions, and up to as many empty ones that are spread over fewer than ten atoms. The optical permittivity is from r²SCAN in VASP.", "check_against_measurements": {"summary": "Barriers for holes were compared with 18 photoemission values from three groups, mostly of simple oxides on GaN. A change of insulator within one group's values was 0.63 eV off, against 1.03 eV for predicting no change, but among the metal oxides alone it was hardly better than predicting no change. Barriers for electrons failed the same check (1.6 eV off, no better than no change), and oxynitrides, the interface's own dipole and the other properties are unchecked.", "properties": {"barrier for holes": {"bar": "missed, with an error in a change of 0.63 eV, where 0.5 was allowed and predicting no change gives 1.03", "least_change_taken_as_resolved": "0.65 eV"}}, "failed": {"barrier for electrons": "an error in a change of 1.63 eV, against a bar of 0.50 and 1.60 for predicting no change"}}, "known_limit": "Against 12 measured cases on GaN and SiC, ten of this method's conduction edges were within about 0.8 eV, as often high as low. MgO's was about 3 eV too low, and that of an oxide of Al and Ti 1.5 eV too high. So a change in the barrier for electrons between insulators was no better than predicting none.", "caveats": ["By our own rule, a cell is partly crystallised if its cations' strongest Bragg peak is over half a perfect crystal's. Glassy ones have 0.15 to 0.4 of it, and some lie between.", "The hybrid's gaps of these glasses can miss those of real films by about 2 eV either way. Silica's is 9.9 eV against a measured 8.9 (Afanas'ev and Stesmans, 2000), and MgO's barriers on GaN are 2.3 eV for holes and 0.1 for electrons, against a measured 1.2 and 2.8 (Supardan and colleagues, 2019)."], "quench_ps": 13.8, "partly_crystallised": false, "density_g_cm3": 1.584, "optical_permittivity_zz": 1.911, "gap_ev": {"r2scan": 6.614, "hse06": 7.605, "dielectric_dependent_pbe0": 11.059, "dielectric_dependent_pbe0_with_vibrations": 10.552}, "cations": {"B": {"anions_around": 2.95, "median_bond_angstrom": 1.364}, "Si": {"anions_around": 4.0, "median_bond_angstrom": 1.616}}, "largest_force_left_ev_angstrom": 0.067, "structure_from_learned_potential": {"lattice_angstrom": [[12.843, 0.0, 0.0], [0.0, 12.843, 0.0], [0.0, 0.0, 12.843]], "sites_fractional": [["B", 0.3954, 0.9761, 0.5794], ["B", 0.0439, 0.0376, 0.1286], ["B", 0.095, 0.162, 0.2825], ["O", 0.5012, 0.9095, 0.1537], ["O", 0.553, 0.1626, 0.6556], ["B", 0.8201, 0.144, 0.2944], ["B", 0.6206, 0.5915, 0.6229], ["B", 0.1084, 0.5322, 0.4711], ["O", 0.0944, 0.0948, 0.2011], ["O", 0.6713, 0.8562, 0.1097], ["O", 0.5346, 0.5399, 0.587], ["B", 0.7586, 0.0615, 0.9193], ["O", 0.7077, 0.5873, 0.9146], ["O", 0.6458, 0.5909, 0.7247], ["O", 0.0853, 0.2871, 0.0896], ["O", 0.3525, 0.8783, 0.5919], ["O", 0.8564, 0.5598, 0.2036], ["B", 0.2587, 0.0187, 0.4568], ["B", 0.2222, 0.1942, 0.6922], ["O", 0.8384, 0.9765, 0.5631], ["B", 0.3431, 0.3196, 0.6001], ["O", 0.4915, 0.9939, 0.6167], ["O", 0.358, 0.7032, 0.5494], ["O", 0.1746, 0.7712, 0.1286], ["O", 0.1589, 0.012, 0.4928], ["B", 0.6572, 0.3551, 0.4768], ["O", 0.9111, 0.3741, 0.4297], ["O", 0.9608, 0.0828, 0.7491], ["O", 0.2443, 0.7606, 0.3983], ["Si", 0.5104, 0.513, 0.4647], ["O", 0.2255, 0.5777, 0.1062], ["O", 0.8721, 0.9004, 0.0886], ["O", 0.9799, 0.4342, 0.1035], ["B", 0.0803, 0.0299, 0.4206], ["O", 0.2736, 0.3822, 0.5497], ["O", 0.2414, 0.1013, 0.7385], ["B", 0.9836, 0.3747, 0.5079], ["O", 0.0106, 0.957, 0.3922], ["O", 0.3109, 0.2469, 0.6689], ["B", 0.074, 0.6812, 0.3586], ["B", 0.391, 0.7834, 0.6163], ["O", 0.5611, 0.8877, 0.8131], ["Si", 0.2612, 0.4614, 0.0804], ["B", 0.498, 0.3962, 0.8354], ["O", 0.9777, 0.301, 0.5839], ["O", 0.0267, 0.6333, 0.097], ["O", 0.4117, 0.8912, 0.3108], ["B", 0.0164, 0.3536, 0.0438], ["B", 0.9864, 0.8538, 0.4074], ["B", 0.3489, 0.4077, 0.9548], ["O", 0.7785, 0.0663, 0.2589], ["B", 0.8581, 0.1044, 0.7646], ["O", 0.5323, 0.6123, 0.3914], ["B", 0.7629, 0.0375, 0.6084], ["O", 0.2151, 0.5327, 0.4613], ["B", 0.3029, 0.8828, 0.8962], ["O", 0.0559, 0.6211, 0.4457], ["O", 0.6851, 0.6409, 0.5545], ["B", 0.143, 0.3116, 0.1765], ["O", 0.0504, 0.1805, 0.8818], ["O", 0.2182, 0.3865, 0.1721], ["O", 0.9075, 0.827, 0.4731], ["O", 0.3897, 0.4863, 0.4479], ["Si", 0.786, 0.8097, 0.0937], ["O", 0.0928, 0.9531, 0.0883], ["B", 0.0346, 0.2819, 0.672], ["O", 0.3863, 0.4433, 0.0509], ["B", 0.0386, 0.0935, 0.8221], ["B", 0.5696, 0.0659, 0.6166], ["O", 0.538, 0.4873, 0.8697], ["B", 0.4873, 0.8559, 0.2441], ["B", 0.7068, 0.7384, 0.5182], ["O", 0.869, 0.2264, 0.3296], ["O", 0.2783, 0.9426, 0.8119], ["O", 0.8631, 0.5691, 0.9992], ["O", 0.7598, 0.8097, 0.5758], ["O", 0.589, 0.4202, 0.4289], ["O", 0.9933, 0.3135, 0.7649], ["O", 0.5446, 0.7693, 0.2655], ["O", 0.4031, 0.3655, 0.8743], ["B", 0.0107, 0.2783, 0.8641], ["O", 0.1079, 0.0132, 0.8328], ["O", 0.1285, 0.2622, 0.2691], ["O", 0.6484, 0.3258, 0.579], ["O", 0.6621, 0.0312, 0.5764], ["O", 0.2798, 0.9352, 0.1864], ["Si", 0.4817, 0.7895, 0.8157], ["B", 0.7899, 0.6403, 0.2251], ["O", 0.6791, 0.0158, 0.8643], ["O", 0.0352, 0.7801, 0.3493], ["Si", 0.5492, 0.2875, 0.6482], ["B", 0.207, 0.02, 0.7962], ["B", 0.2935, 0.4655, 0.4864], ["O", 0.7879, 0.1055, 0.6859], ["O", 0.2569, 0.896, 0.989], ["O", 0.126, 0.2289, 0.6656], ["Si", 0.2012, 0.8897, 0.1005], ["Si", 0.6118, 0.6924, 0.3373], ["O", 0.7845, 0.738, 0.9893], ["O", 0.9468, 0.0677, 0.0945], ["O", 0.0753, 0.1291, 0.3811], ["O", 0.0598, 0.4478, 0.5124], ["O", 0.4544, 0.7577, 0.6955], ["O", 0.3401, 0.0449, 0.5214], ["O", 0.8165, 0.7385, 0.1927], ["O", 0.698, 0.6228, 0.275], ["O", 0.5376, 0.6905, 0.8678], ["B", 0.8374, 0.3064, 0.3967], ["B", 0.3219, 0.9429, 0.283], ["O", 0.5492, 0.3367, 0.7635], ["O", 0.1195, 0.6327, 0.2752], ["Si", 0.1371, 0.6556, 0.1532], ["O", 0.7765, 0.0416, 0.0214], ["O", 0.5604, 0.9426, 0.9879], ["B", 0.8348, 0.8742, 0.5351], ["O", 0.4477, 0.3291, 0.5845], ["B", 0.7856, 0.6332, 0.9675], ["B", 0.2992, 0.7302, 0.4696], ["B", 0.602, 0.9474, 0.8909], ["B", 0.8651, 0.0049, 0.07], ["O", 0.3783, 0.809, 0.8834], ["O", 0.673, 0.7653, 0.4211], ["O", 0.2405, 0.4179, 0.9589], ["O", 0.8273, 0.1228, 0.8654], ["O", 0.7349, 0.3123, 0.4175], ["B", 0.5806, 0.9026, 0.0839], ["O", 0.2737, 0.0073, 0.3523], ["Si", 0.6064, 0.5887, 0.8433], ["O", 0.9849, 0.3433, 0.9434], ["Si", 0.9325, 0.5504, 0.1015]]}, "structure_after_r2scan": {"lattice_angstrom": [[13.044, 0.128, -0.106], [0.128, 12.226, -0.441], [-0.106, -0.441, 13.123]], "sites_fractional": [["B", 0.4237, 0.9597, 0.5664], ["B", 0.0202, 0.0482, 0.1487], ["B", 0.1026, 0.1657, 0.2989], ["O", 0.5068, 0.9172, 0.1563], ["O", 0.5416, 0.1624, 0.6343], ["B", 0.8414, 0.1177, 0.3422], ["B", 0.6117, 0.6119, 0.625], ["B", 0.1081, 0.5432, 0.4587], ["O", 0.0354, 0.1065, 0.2394], ["O", 0.6602, 0.8469, 0.0781], ["O", 0.5293, 0.5615, 0.5776], ["B", 0.7531, 0.0561, 0.9218], ["O", 0.7006, 0.5636, 0.9058], ["O", 0.6312, 0.5991, 0.7251], ["O", 0.0903, 0.2651, 0.094], ["O", 0.3701, 0.8786, 0.6068], ["O", 0.852, 0.5545, 0.2122], ["B", 0.283, 0.0071, 0.4474], ["B", 0.2328, 0.1814, 0.6761], ["O", 0.8511, 0.9998, 0.5511], ["B", 0.3398, 0.3182, 0.5809], ["O", 0.5236, 0.9744, 0.5921], ["O", 0.3274, 0.6959, 0.5817], ["O", 0.1483, 0.7666, 0.0993], ["O", 0.1946, 0.0218, 0.5012], ["B", 0.6526, 0.3595, 0.4732], ["O", 0.9028, 0.3854, 0.4624], ["O", 0.9576, 0.0811, 0.741], ["O", 0.2517, 0.7672, 0.419], ["Si", 0.5045, 0.5227, 0.4585], ["O", 0.1992, 0.5602, 0.0857], ["O", 0.8588, 0.8919, 0.0904], ["O", 0.9739, 0.4117, 0.1198], ["B", 0.1102, 0.048, 0.4408], ["O", 0.2707, 0.3814, 0.5308], ["O", 0.2641, 0.0924, 0.7268], ["B", 0.9894, 0.3913, 0.5234], ["O", 0.0298, 0.9811, 0.4259], ["O", 0.3112, 0.2358, 0.637], ["B", 0.0803, 0.6949, 0.3444], ["B", 0.3784, 0.7781, 0.6426], ["O", 0.5312, 0.9121, 0.8252], ["Si", 0.2558, 0.4443, 0.0648], ["B", 0.4885, 0.4029, 0.8223], ["O", 0.9997, 0.3211, 0.5985], ["O", 0.0036, 0.6205, 0.0945], ["O", 0.4115, 0.8741, 0.2962], ["B", 0.0212, 0.3365, 0.0534], ["B", 0.0005, 0.8747, 0.4101], ["B", 0.3447, 0.3953, 0.9392], ["O", 0.8066, 0.0359, 0.297], ["B", 0.8578, 0.0896, 0.7693], ["O", 0.5245, 0.6219, 0.3868], ["B", 0.7707, 0.0518, 0.6017], ["O", 0.2125, 0.5357, 0.4451], ["B", 0.2937, 0.8882, 0.9079], ["O", 0.0582, 0.6332, 0.4249], ["O", 0.6786, 0.6714, 0.5747], ["B", 0.1596, 0.2922, 0.1713], ["O", 0.062, 0.1729, 0.8703], ["O", 0.2331, 0.3676, 0.1567], ["O", 0.915, 0.8393, 0.4553], ["O", 0.386, 0.4927, 0.4429], ["Si", 0.7739, 0.7975, 0.0882], ["O", 0.0891, 0.9725, 0.1117], ["B", 0.0555, 0.2899, 0.6801], ["O", 0.3782, 0.4465, 0.0323], ["B", 0.0455, 0.0874, 0.7997], ["B", 0.5814, 0.0663, 0.594], ["O", 0.514, 0.5048, 0.8592], ["B", 0.4947, 0.8528, 0.2359], ["B", 0.704, 0.7595, 0.5232], ["O", 0.8805, 0.2056, 0.3896], ["O", 0.2863, 0.9384, 0.8179], ["O", 0.8388, 0.5254, 0.0121], ["O", 0.7761, 0.8283, 0.5646], ["O", 0.5823, 0.422, 0.4248], ["O", 0.0256, 0.3294, 0.7755], ["O", 0.5624, 0.7707, 0.2556], ["O", 0.4007, 0.3588, 0.8573], ["B", 0.0325, 0.2803, 0.8661], ["O", 0.1169, 0.005, 0.7886], ["O", 0.1608, 0.2465, 0.2627], ["O", 0.6411, 0.3306, 0.5713], ["O", 0.6777, 0.0552, 0.5543], ["O", 0.2786, 0.9118, 0.1766], ["Si", 0.4695, 0.8003, 0.8387], ["B", 0.7807, 0.6361, 0.2334], ["O", 0.6627, 0.0343, 0.8707], ["O", 0.053, 0.8035, 0.3442], ["Si", 0.5433, 0.2936, 0.6349], ["B", 0.2201, 0.0141, 0.7794], ["B", 0.2908, 0.4679, 0.4737], ["O", 0.7808, 0.0982, 0.6987], ["O", 0.226, 0.9107, 0.9832], ["O", 0.1328, 0.2136, 0.6682], ["Si", 0.186, 0.8904, 0.0958], ["Si", 0.6104, 0.6979, 0.3424], ["O", 0.7904, 0.7113, 0.9902], ["O", 0.9298, 0.0685, 0.0978], ["O", 0.1138, 0.1482, 0.3999], ["O", 0.0606, 0.4682, 0.5119], ["O", 0.4268, 0.7498, 0.7279], ["O", 0.3776, 0.0171, 0.493], ["O", 0.7877, 0.7346, 0.1912], ["O", 0.7023, 0.6179, 0.2967], ["O", 0.5492, 0.7119, 0.882], ["B", 0.8385, 0.3055, 0.4273], ["B", 0.3212, 0.9254, 0.2717], ["O", 0.5465, 0.3459, 0.7505], ["O", 0.1212, 0.6426, 0.2583], ["Si", 0.118, 0.6499, 0.1362], ["O", 0.7657, 0.0377, 0.0219], ["O", 0.5513, 0.9732, 0.9985], ["B", 0.8469, 0.8911, 0.5206], ["O", 0.442, 0.3386, 0.5765], ["B", 0.777, 0.6013, 0.9692], ["B", 0.2869, 0.7279, 0.4952], ["B", 0.583, 0.9732, 0.9], ["B", 0.8526, 0.0001, 0.0708], ["O", 0.3749, 0.8165, 0.9176], ["O", 0.659, 0.7803, 0.4318], ["O", 0.2385, 0.3843, 0.9473], ["O", 0.8366, 0.0892, 0.8708], ["O", 0.7362, 0.3209, 0.4199], ["B", 0.5754, 0.9122, 0.0788], ["O", 0.2714, 0.9925, 0.3431], ["Si", 0.5996, 0.5951, 0.8421], ["O", 0.0029, 0.3412, 0.9518], ["Si", 0.9175, 0.5296, 0.1087]]}, "run_times": ["r²SCAN and HSE06 on the channel's crystal in our DFT code (8 atoms): 8 s on 16 vCPUs (Intel Xeon).", "melt, quench and vibrations of the glass with PET-MAD, 6 runs (130 atoms): 3,027 to 3,882 s each on 4 vCPUs (AMD EPYC).", "r²SCAN relaxation of the glass in our DFT code, 6 runs (130 atoms): 197 to 810 s each on 16 vCPUs (AMD EPYC, Intel Xeon).", "levels of the glass in our DFT code, once with HSE06 and twice with dielectric-dependent PBE0, 6 runs (130 atoms): 247 to 446 s each on 16 vCPUs (AMD EPYC).", "melt and quench of the insulator on the channel with PET-MAD, 10 runs (297 atoms): 1,254 to 2,133 s each on 16 vCPUs (AMD EPYC, Intel Xeon).", "r²SCAN relaxation of the stack in our DFT code, 10 runs (393 atoms): 290 to 465 s each on 16 vCPUs (Intel Xeon)."]}